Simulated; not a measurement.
{"material": "amorphous SiO₂/largely crystalline HfO₂ with an oxide layer of 75% Ti and 25% Ge", "family": "dipole layers between amorphous silica and largely crystalline hafnia", "design": {"dopant": "Ti", "codopant": "Ge", "share": 25}, "added_cations_1e14_per_cm2": {"Ge": 1.81, "Ti": 5.44}, "method": "Learned potentials made this structure. NEP89 quenched the two films, and PET-MAD relaxed them, and then, with every mass set to 25 u, melted the middle of the stack at 5000 K, held it at 3200 K for 4.5 ps, cooled it to 1400 K in 9 ps and then to 100 K, and relaxed it. r²SCAN at 500 eV (PAW, Γ point, dipole correction) then relaxed it for up to 12 steps, towards 0.12 eV/Å. Atoms tagged 0 stayed where the potentials put them, and those tagged 2 moved as one body. The undoped stacks' and crystalline oxides' values were calculated beforehand in the DFT code, with the same PAW files. A threshold shift is the vacuum step of a blank, which is the same stack with a layer of HfO₂, less this stack's.", "check_against_measurements": "This method missed its check: for six elements, differences between mean shifts were 0.32 V off, where 0.25 was allowed and predicting no change gives 0.44. That supports a large change's direction, and not its size. The other quantities are unchecked. No measured shift was compared for Ge. Measured with Ti alone, in other stacks: about +0.25 V for 1 nm of its oxide (Maeng et al., Applied Physics Letters 96, 082905, 2010).", "limits": "There is no silicon channel, gate metal or fixed charge, and the layer was put at the interface by hand. The potentials have no explicit long-range electrostatics. PET-MAD's energies favour large dipoles more than r²SCAN's do, so it probably exaggerates differences between layers. The slab's free faces can set its gap. The melt's height is fixed by an assumed volume for each oxide, which the added thickness mostly repeats.", "note": "This is one small glass. Its step scatters from glass to glass by 0.6 to 1.2 V, depending on the layer, so only the mean of many is a prediction. A state's shares are as the DFT code divides it among the atoms, and another division would give other shares.", "zero_of_the_shifts": "The blank only adds HfO₂ to HfO₂, which should shift nothing, yet its vacuum step lies 0.26 ± 0.05 V from that of the stack with no layer, for an unknown cause. So the zero of these shifts is unsure by about that much, and those from the blank were mostly more negative than the measured ones. This layer's mean shift is negative from the blank and positive from the stack with no layer, so the calculation doesn't show which way it moves a threshold.", "threshold_shift_of_all_cells_V": {"mean": -0.078, "standard_error": 0.054, "cells": 124, "mean_from_the_stack_with_no_layer": 0.187}, "r2SCAN": {"vacuum_step_hafnia_less_silica_eV": -1.643, "slab_gap_eV": 3.089, "highest_filled_state_shares": {"Si": 0.0, "O": 0.95, "Hf": 0.03, "Ge": 0.0, "Ti": 0.02}, "lowest_empty_state_shares": {"Si": 0.01, "O": 0.19, "Hf": 0.0, "Ge": 0.01, "Ti": 0.79}, "threshold_shift_V": -0.661, "largest_force_left_eV_per_angstrom": 0.1, "dopants": {"Ge": {"effective_coordination_number": 4.35, "oxygen_bond_angstrom": 1.783, "share_of_its_oxygens_on_Si": 0.44, "share_of_its_oxygens_on_Hf": 0.44}, "Ti": {"effective_coordination_number": 4.47, "oxygen_bond_angstrom": 1.878, "share_of_its_oxygens_on_Si": 0.57, "share_of_its_oxygens_on_Hf": 0.39}}, "Si_O_Si_bridges": 37, "oxygens_on_one_Si": 23, "O_O_bonds": 0}, "structure_from_the_learned_potentials": {"cell_angstrom": [10.5, 10.5, 29.0], "elements": "Si O Si Si Si O O Si O O Si O O O O O Si O Si O O O O Si O Si Si O O O O Si O O O Si Si Si O O O Si Si Si Si O Si O O O O O O Si O O Si O O O O O O O O O Si O O Si O O Hf Hf O O O O Hf O Hf O O O O O O O Hf O O O O Hf Hf O O O Hf Hf O O Hf Hf O O O Hf O O O O O O O Hf Hf O Hf O O O O O O O O Hf O Hf O Hf Hf O O Hf O Hf O Hf O Hf Hf O Ge O O O O O Ti Ti O O O O Ti Ti O Ti O O Ge O O O O Ti", "tags": "000101000001100001110101011000110100001110110110101011000011010011101011212221211122111211212222122122212211221122212211112211121211211221221111111111111111111111111111", "positions_angstrom": [[4.517, 4.554, 6.185], [3.075, 4.313, 6.879], [4.161, 9.939, 6.202], [2.409, 8.5, 12.678], [8.043, 7.101, 6.268], [4.269, 0.852, 10.192], [4.951, 3.144, 5.529], [3.866, 0.668, 8.683], [1.1, 3.578, 8.545], [8.564, 9.489, 8.634], [5.426, 1.963, 6.546], [6.031, 8.002, 12.747], [9.814, 3.31, 10.483], [9.339, 2.092, 8.273], [1.422, 2.11, 6.438], [8.844, 5.83, 5.671], [1.598, 0.598, 7.019], [7.345, 10.06, 13.74], [8.813, 6.032, 12.812], [3.353, 7.21, 12.644], [9.036, 8.365, 6.33], [5.599, 5.451, 12.194], [6.899, 2.22, 7.111], [10.457, 3.254, 16.518], [2.257, 0.732, 8.497], [7.471, 8.752, 12.737], [8.347, 10.249, 10.085], [7.51, 6.721, 7.766], [4.508, 1.939, 7.9], [8.569, 0.456, 6.377], [8.257, 2.049, 12.18], [5.683, 7.715, 16.383], [5.689, 4.797, 7.292], [8.408, 10.23, 16.28], [2.621, 10.382, 5.983], [6.006, 6.187, 8.064], [9.541, 4.578, 6.387], [8.461, 1.982, 6.892], [10.468, 8.214, 15.337], [5.939, 6.036, 9.664], [7.913, 9.178, 11.229], [9.264, 9.726, 7.166], [6.584, 5.257, 10.932], [1.82, 2.474, 13.175], [1.624, 3.633, 6.992], [0.388, 2.119, 12.499], [9.71, 1.977, 11.429], [5.227, 0.574, 5.731], [3.848, 3.515, 16.276], [0.638, 4.596, 6.128], [5.868, 2.716, 13.129], [5.017, 7.252, 7.344], [9.688, 0.57, 10.597], [3.811, 0.56, 11.701], [9.304, 4.631, 8.021], [4.519, 5.859, 5.194], [5.155, 7.275, 5.717], [0.322, 10.137, 7.211], [0.789, 8.289, 12.512], [3.01, 9.669, 11.757], [6.736, 7.377, 5.333], [8.092, 5.777, 11.35], [4.384, 8.617, 5.296], [4.37, 9.854, 7.842], [2.96, 1.808, 12.224], [10.044, 10.309, 13.808], [0.393, 8.981, 13.975], [8.979, 3.137, 5.87], [8.579, 7.617, 13.19], [10.008, 3.449, 8.906], [10.387, 5.73, 13.013], [9.857, 2.023, 15.63], [3.651, 2.821, 22.286], [1.988, 6.702, 19.562], [8.894, 1.41, 21.8], [3.653, 1.449, 23.76], [1.904, 3.939, 21.983], [4.676, 10.116, 19.35], [0.152, 2.825, 22.281], [2.082, 6.439, 14.997], [5.196, 1.55, 19.519], [3.253, 1.44, 18.4], [5.4, 1.411, 21.8], [3.649, 6.709, 23.731], [2.119, 9.153, 14.216], [2.447, 10.134, 16.666], [0.908, 10.493, 19.404], [1.906, 9.196, 21.972], [5.609, 4.854, 19.99], [6.512, 8.715, 17.595], [7.152, 4.27, 23.804], [0.163, 7.474, 20.131], [3.648, 4.267, 23.806], [0.155, 8.079, 22.252], [5.4, 5.417, 23.369], [8.9, 3.936, 21.989], [9.073, 6.609, 17.625], [3.657, 9.505, 23.79], [8.904, 0.155, 23.377], [3.065, 1.667, 16.231], [5.399, 3.937, 21.994], [0.154, 4.27, 23.798], [7.154, 8.076, 22.256], [8.774, 8.16, 16.508], [0.151, 6.709, 23.724], [5.397, 6.664, 21.778], [5.436, 3.854, 18.296], [8.764, 7.076, 19.474], [5.409, 9.194, 21.974], [1.904, 6.669, 21.773], [8.786, 1.464, 18.311], [6.987, 7.842, 20.14], [7.149, 1.451, 23.761], [0.156, 9.507, 23.79], [0.154, 1.45, 23.751], [9.57, 0.636, 19.867], [3.656, 8.077, 22.253], [7.149, 6.71, 23.732], [7.622, 3.268, 18.171], [3.258, 8.326, 20.087], [5.572, 6.231, 17.147], [6.81, 2.85, 20.142], [8.896, 6.666, 21.774], [7.158, 9.506, 23.795], [7.471, 5.25, 19.406], [3.82, 3.025, 20.222], [0.119, 2.469, 20.162], [1.903, 5.417, 23.362], [5.354, 5.103, 14.712], [7.149, 2.823, 22.287], [1.762, 4.816, 19.093], [5.177, 8.11, 19.221], [8.901, 5.417, 23.364], [4.251, 6.199, 19.462], [8.96, 9.072, 18.522], [5.407, 0.155, 23.378], [1.907, 1.413, 21.798], [1.876, 2.892, 19.262], [8.904, 9.194, 21.972], [1.907, 0.155, 23.376], [6.314, 1.451, 17.819], [2.594, 9.864, 18.663], [2.628, 8.098, 16.032], [7.358, 0.098, 19.863], [5.196, 4.589, 16.579], [6.596, 3.656, 10.567], [4.671, 0.84, 15.227], [0.296, 4.447, 15.5], [9.41, 3.838, 17.582], [7.147, 0.864, 10.047], [6.616, 2.046, 11.356], [6.758, 3.875, 14.353], [5.315, 0.5, 12.314], [6.86, 3.883, 16.288], [4.57, 7.724, 15.095], [1.815, 7.87, 17.909], [5.959, 0.956, 14.06], [7.421, 10.422, 18.109], [1.286, 2.636, 17.289], [8.835, 0.768, 14.889], [2.047, 4.084, 13.263], [7.356, 1.936, 14.828], [1.111, 5.238, 14.204], [1.949, 1.826, 14.629], [7.11, 7.633, 15.53], [4.243, 8.274, 17.352], [8.048, 4.956, 13.788], [4.963, 6.699, 13.393]]}, "structure_after_r2SCAN": {"cell_angstrom": [10.5, 10.5, 29.0], "elements": "Si O Si Si Si O O Si O O Si O O O O O Si O Si O O O O Si O Si Si O O O O Si O O O Si Si Si O O O Si Si Si Si O Si O O O O O O Si O O Si O O O O O O O O O Si O O Si O O Hf Hf O O O O Hf O Hf O O O O O O O Hf O O O O Hf Hf O O O Hf Hf O O Hf Hf O O O Hf O O O O O O O Hf Hf O Hf O O O O O O O O Hf O Hf O Hf Hf O O Hf O Hf O Hf O Hf Hf O Ge O O O O O Ti Ti O O O O Ti Ti O Ti O O Ge O O O O Ti", "tags": "000101000001100001110101011000110100001110110110101011000011010011101011212221211122111211212222122122212211221122212211112211121211211221221111111111111111111111111111", "positions_angstrom": [[4.517, 4.554, 6.185], [3.075, 4.313, 6.879], [4.161, 9.939, 6.202], [2.397, 8.317, 12.708], [8.043, 7.101, 6.268], [4.225, 0.755, 10.209], [4.951, 3.144, 5.529], [3.866, 0.668, 8.683], [1.1, 3.578, 8.545], [8.564, 9.489, 8.634], [5.426, 1.963, 6.546], [6.007, 7.835, 12.78], [9.853, 3.238, 10.487], [9.339, 2.092, 8.273], [1.422, 2.11, 6.438], [8.844, 5.83, 5.671], [1.598, 0.598, 7.019], [7.325, 9.882, 13.74], [8.77, 5.871, 12.85], [3.329, 7.017, 12.696], [9.036, 8.365, 6.33], [5.556, 5.305, 12.186], [6.899, 2.22, 7.111], [10.39, 2.967, 16.592], [2.257, 0.732, 8.497], [7.444, 8.592, 12.72], [8.324, 10.168, 10.109], [7.51, 6.721, 7.766], [4.508, 1.939, 7.9], [8.569, 0.456, 6.377], [8.252, 2.019, 12.162], [5.614, 7.421, 16.428], [5.689, 4.797, 7.292], [8.311, 9.921, 16.311], [2.621, 10.382, 5.983], [6.006, 6.187, 8.064], [9.541, 4.578, 6.387], [8.461, 1.982, 6.892], [10.418, 7.955, 15.346], [5.948, 5.998, 9.667], [7.89, 9.053, 11.222], [9.264, 9.726, 7.166], [6.551, 5.158, 10.922], [1.796, 2.254, 13.226], [1.624, 3.633, 6.992], [0.377, 1.94, 12.508], [9.707, 1.899, 11.422], [5.227, 0.574, 5.731], [3.801, 3.208, 16.281], [0.638, 4.596, 6.128], [5.868, 2.558, 13.146], [5.017, 7.252, 7.344], [9.664, 0.482, 10.614], [3.816, 0.402, 11.719], [9.304, 4.631, 8.021], [4.519, 5.859, 5.194], [5.155, 7.275, 5.717], [0.322, 10.137, 7.211], [0.778, 8.118, 12.507], [3.043, 9.495, 11.824], [6.736, 7.377, 5.333], [8.061, 5.636, 11.383], [4.384, 8.617, 5.296], [4.37, 9.854, 7.842], [2.967, 1.627, 12.291], [10.016, 10.086, 13.858], [0.356, 8.747, 13.995], [8.979, 3.137, 5.87], [8.562, 7.473, 13.194], [10.008, 3.449, 8.906], [10.336, 5.546, 13.084], [9.8, 1.721, 15.727], [3.517, 2.345, 22.336], [1.865, 6.31, 19.586], [8.76, 0.934, 21.85], [3.519, 0.973, 23.81], [1.77, 3.463, 22.033], [4.508, 9.72, 19.446], [0.018, 2.349, 22.331], [2.015, 6.153, 15.063], [5.096, 1.126, 19.576], [3.158, 1.07, 18.436], [5.266, 0.935, 21.85], [3.515, 6.233, 23.781], [2.077, 8.907, 14.261], [2.363, 9.822, 16.697], [0.797, 10.106, 19.429], [1.772, 8.72, 22.022], [5.474, 4.452, 20.068], [6.373, 8.419, 17.645], [7.018, 3.794, 23.854], [0.03, 7.041, 20.166], [3.514, 3.791, 23.856], [0.021, 7.603, 22.302], [5.266, 4.941, 23.419], [8.766, 3.46, 22.039], [8.934, 6.296, 17.644], [3.523, 9.029, 23.84], [8.77, -0.321, 23.427], [3.0, 1.361, 16.264], [5.265, 3.461, 22.044], [0.02, 3.793, 23.848], [7.02, 7.6, 22.306], [8.731, 7.873, 16.546], [0.017, 6.233, 23.774], [5.263, 6.188, 21.828], [5.35, 3.544, 18.322], [8.632, 6.684, 19.504], [5.275, 8.718, 22.024], [1.77, 6.193, 21.823], [8.652, 1.112, 18.376], [6.853, 7.424, 20.173], [7.015, 0.975, 23.811], [0.022, 9.031, 23.84], [0.02, 0.974, 23.801], [9.44, 0.213, 19.882], [3.522, 7.601, 22.303], [7.015, 6.233, 23.782], [7.52, 2.949, 18.236], [3.129, 7.904, 20.143], [5.495, 5.941, 17.186], [6.668, 2.46, 20.185], [8.762, 6.19, 21.824], [7.024, 9.03, 23.845], [7.367, 4.838, 19.471], [3.717, 2.623, 20.273], [0.004, 2.032, 20.21], [1.769, 4.941, 23.412], [5.318, 4.87, 14.744], [7.015, 2.347, 22.337], [1.645, 4.416, 19.166], [5.041, 7.725, 19.267], [8.767, 4.941, 23.414], [4.131, 5.802, 19.498], [8.846, 8.755, 18.586], [5.273, -0.321, 23.428], [1.773, 0.937, 21.848], [1.767, 2.495, 19.325], [8.77, 8.718, 22.022], [1.773, -0.321, 23.426], [6.168, 1.109, 17.84], [2.488, 9.495, 18.693], [2.542, 7.807, 16.074], [7.141, -0.258, 19.873], [5.13, 4.292, 16.624], [6.565, 3.568, 10.524], [4.616, 0.598, 15.201], [0.204, 4.161, 15.559], [9.331, 3.5, 17.672], [7.119, 0.773, 10.088], [6.603, 1.982, 11.371], [6.734, 3.692, 14.403], [5.332, 0.351, 12.297], [6.806, 3.614, 16.338], [4.519, 7.498, 15.146], [1.697, 7.516, 17.936], [5.933, 0.765, 14.058], [7.283, 10.107, 18.115], [1.232, 2.341, 17.333], [8.786, 0.492, 14.948], [2.002, 3.86, 13.339], [7.334, 1.709, 14.842], [1.026, 4.975, 14.272], [1.889, 1.563, 14.666], [7.055, 7.363, 15.589], [4.113, 7.926, 17.431], [7.989, 4.827, 13.84], [4.945, 6.514, 13.427]]}, "run_times": ["melt and quench of 2 cells with the learned potential PET-MAD, 64 runs (168 atoms): 2,078 to 5,121 s each on 4 vCPUs (AMD EPYC, Intel Xeon).", "r²SCAN relaxation, 128 runs (168 atoms): 101 to 669 s each on 16 vCPUs (AMD EPYC, Intel Xeon).", "HSE06 single point, 4 runs (168 atoms): 376 to 597 s each on 16 vCPUs (AMD EPYC)."]}